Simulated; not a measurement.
{"title": "Cd dissolved in RhAl", "series": ["Cd in intermetallic compounds, on a host atom's site", "Guests in RhAl, on the Al site", "Guests in RhAl, on the Rh site"], "method": "Plane-wave PAW DFT in our DFT code, in a neutral periodic cell of the ideal crystal, of fixed size, at 0 K, with no zero-point energy or spin–orbit coupling. The learned potential PET-OMat-S 1.0 proposed starting structures, and gives none of the values. r²SCAN relaxed them with quicker settings: a 2×2×2 k-mesh, a smearing of 0.2 eV, coarser grids, larger cores for a host's late metals, and plane waves that fade out around 390 eV. r²SCAN's energies are single points at those structures, on a 8×8×8 mesh (interpolated from a coarser one) with that cutoff at 450 eV and a search for lower electronic and magnetic states, and are extrapolated from a smearing of 0.1 eV to none. PBEsol, RPBE and optB86b-vdW gave single points on the coarse mesh, with spin only where r²SCAN has moments and with those structures stretched to each one's own lattice, and take r²SCAN's correction for the mesh.", "definitions": "A solution energy is that of putting one guest atom in the crystal, and is positive where that costs energy. The guest comes from hexagonal close-packed Cd. A removed host atom goes to a reservoir at either of two limits. Each is where the host meets that pure element (face-centred cubic Rh; face-centred cubic Al) or, if that comes first, where the other element's vacancies cost nothing. Each method has its own limits, which are named as in r²SCAN. These are outer bounds, which ignore antisites, the host's other compounds and any that the guest would form. A relaxation volume is by how much the defect would swell a free crystal, from the cell's pressure. The strain energy is roughly what that swelling would take off the solution energy, and hasn't been taken off. A route's highest saddle includes the making of any vacancy, and so is its activation energy in equilibrium, along its easiest direction. Routes and sites that aren't listed aren't compared, and may be lower.", "known_errors": "These solution energies haven't been checked against measurements. In compounds, activation energies were on average 51% off the measured ones, and 9 of 10 were too high. That misses our mark for the values. In tests, a final mesh 1.6 times as dense moved 9 solution energies by 0.03 eV on average (0.9% of their size, and 0.06 eV at most). Cells of twice the size moved 15 solution energies by 0.05 eV on average (1.4% of their size, and 0.19 eV at most). VASP in our DFT code's place moved 9 solution energies by 0.01 eV on average (0.3% of their size, and 0.03 eV at most).", "doubts": ["Some of these results are doubtful; see the notes after them."], "host": {"name": "RhAl", "structure": "CsCl type", "space_group": "Pm-3m (221)", "r²SCAN lattice constants, Å": [2.979, 2.979, 2.979], "r²SCAN bulk modulus, GPa": 213, "supercell": "108 sites, at least 12.64 Å from their images", "formation energy, eV per atom": {"r²SCAN": -1.16, "PBEsol": -1.09, "RPBE": -1.06, "optB86b-vdW": -1.07}, "r²SCAN mean Bader charges, e": {"Rh": -2.15, "Al": 2.15}, "r²SCAN chemical potentials, in eV from the pure elements'": {"Rh-rich (where Al vacancies cost nothing)": {"Rh": -0.2, "Al": -2.13}, "Al-rich (where Rh vacancies cost nothing)": {"Rh": -1.98, "Al": -0.34}}}, "sites": {"on the Rh site": {"solution energy, eV": {"against pure Rh": {"r²SCAN": 3.94, "PBEsol": 3.66, "RPBE": 3.74, "optB86b-vdW": 3.7}, "Rh-rich (where Al vacancies cost nothing)": {"r²SCAN": 3.74, "PBEsol": 3.66, "RPBE": 3.5, "optB86b-vdW": 3.59}, "Al-rich (where Rh vacancies cost nothing)": {"r²SCAN": 1.96, "PBEsol": 1.73, "RPBE": 1.92, "optB86b-vdW": 1.85}}, "agreement": "r²SCAN, PBEsol, RPBE and optB86b-vdW put its value against pure Rh from 3.66 to 3.94 eV, a spread of 7% of r²SCAN's value.", "in r²SCAN": {"guest's nearest atoms' distances, Å": {"Al": [2.68, 2.68, 2.68, 2.68, 2.68, 2.68, 2.68, 2.68], "Rh": [2.97, 2.97, 2.97, 2.97, 2.98, 2.98]}, "guest's Bader charge, e": -0.58, "guest's Bader volume, Å³": 17.9, "guest's moment, μB": 0.0, "relaxation volume, Å³": 8.3, "those distances in the perfect crystal, Å": {"Al": [2.58, 2.58, 2.58, 2.58, 2.58, 2.58, 2.58, 2.58], "Rh": [2.98, 2.98, 2.98, 2.98, 2.98, 2.98]}, "guest's distance from the site, Å": 0.0, "largest move of a host atom, Å": 0.1, "strain energy of the fixed cell, eV": 0.03, "atoms around the guest (x y z from it, Å)": "Al -1.55 -1.54 1.55; Al -1.55 -1.54 -1.55; Al 1.55 -1.54 -1.55; Al 1.55 -1.54 1.55; Al -1.54 1.55 1.55; Al -1.54 1.55 -1.55; Al 1.55 1.55 -1.55; Al 1.55 1.55 1.55; Rh 0.00 0.00 2.97; Rh 0.00 0.00 -2.97; Rh 0.00 -2.97 0.00; Rh -2.97 0.00 0.00; Rh 2.98 0.00 0.00; Rh 0.00 2.98 0.00"}}, "on the Al site": {"solution energy, eV": {"against pure Al": {"r²SCAN": 2.09, "PBEsol": 1.99, "RPBE": 2.03, "optB86b-vdW": 1.95}, "Rh-rich (where Al vacancies cost nothing)": {"r²SCAN": -0.04, "PBEsol": -0.19, "RPBE": 0.14, "optB86b-vdW": -0.07}, "Al-rich (where Rh vacancies cost nothing)": {"r²SCAN": 1.74, "PBEsol": 1.75, "RPBE": 1.73, "optB86b-vdW": 1.66}}, "agreement": "r²SCAN, PBEsol, RPBE and optB86b-vdW put its value against pure Al from 1.95 to 2.09 eV, a spread of 7% of r²SCAN's value.", "in r²SCAN": {"guest's nearest atoms' distances, Å": {"Rh": [2.66, 2.66, 2.66, 2.66, 2.66, 2.66, 2.66, 2.66], "Al": [2.98, 2.98, 2.98, 2.98, 2.98, 2.98]}, "guest's Bader charge, e": 0.34, "guest's Bader volume, Å³": 13.4, "guest's moment, μB": 0.0, "relaxation volume, Å³": 6.2, "those distances in the perfect crystal, Å": {"Rh": [2.58, 2.58, 2.58, 2.58, 2.58, 2.58, 2.58, 2.58], "Al": [2.98, 2.98, 2.98, 2.98, 2.98, 2.98]}, "guest's distance from the site, Å": 0.0, "largest move of a host atom, Å": 0.08, "strain energy of the fixed cell, eV": 0.02, "atoms around the guest (x y z from it, Å)": "Rh -1.54 1.54 1.54; Rh 1.54 1.54 -1.54; Rh 1.54 -1.54 -1.54; Rh 1.54 1.54 1.54; Rh -1.54 -1.54 1.54; Rh 1.54 -1.54 1.54; Rh -1.54 1.54 -1.54; Rh -1.54 -1.54 -1.54; Al 0.00 0.00 2.98; Al 2.98 0.00 0.00; Al 0.00 0.00 -2.98; Al 0.00 2.98 0.00; Al 0.00 -2.98 0.00; Al -2.98 0.00 0.00"}}}, "compared": {"Rh-rich (where Al vacancies cost nothing)": {"lowest of these sites": {"r²SCAN": "Al site", "PBEsol": "Al site", "RPBE": "Al site", "optB86b-vdW": "Al site"}, "each route's highest saddle over the guest on its lowest site, eV": {"by Rh vacancies": {"r²SCAN": 8.89, "PBEsol": 9.04, "RPBE": 7.86, "optB86b-vdW": 8.47}, "by Al vacancies": {"r²SCAN": 2.26, "PBEsol": 2.3, "RPBE": 1.96, "optB86b-vdW": 2.1}}, "lowest of these routes": {"r²SCAN": "by Al vacancies", "PBEsol": "by Al vacancies", "RPBE": "by Al vacancies", "optB86b-vdW": "by Al vacancies"}}, "Al-rich (where Rh vacancies cost nothing)": {"lowest of these sites": {"r²SCAN": "Al site", "PBEsol": "Rh site", "RPBE": "Al site", "optB86b-vdW": "Al site"}, "each route's highest saddle over the guest on its lowest site, or in a pair with a vacancy where that lies lower, eV": {"by Rh vacancies": {"r²SCAN": 3.57, "PBEsol": 3.49, "RPBE": 3.13, "optB86b-vdW": 3.3}, "by Al vacancies": {"r²SCAN": 4.07, "PBEsol": 4.49, "RPBE": 3.58, "optB86b-vdW": 3.85}}, "such a pair's depth under the lowest site, with its vacancy paid for and with no clusters, eV": {"on Rh sites": {"r²SCAN": 0.02, "PBEsol": 0.23, "RPBE": 0.03, "optB86b-vdW": 0.03}}, "lowest of these routes": {"r²SCAN": "by Rh vacancies", "PBEsol": "by Rh vacancies", "RPBE": "by Rh vacancies", "optB86b-vdW": "by Rh vacancies"}}}, "notes_on_the_results": {"doubts": ["In r²SCAN the guest and a vacancy on the Rh sites still attract by 0.21 eV when 5.16 Å apart. If that comes from the cell's size, that site's solution, binding and activation energies are off by up to as much.", "The route by Rh vacancies has doubts, which its own record lists."]}, "run_times": ["r²SCAN relaxation of the perfect supercell, in our DFT code (108 atoms): 87 s on 16 vCPUs (AMD EPYC).", "r²SCAN single points at the full cutoff, on the fine mesh with a search for lower electronic states, and on the coarse mesh, in our DFT code, 3 runs (108 atoms): 44 to 45 s each on one H100.", "single points in PBEsol, RPBE, optB86b-vdW, in our DFT code, 3 runs (108 atoms): 9 to 14 s each on one H100.", "relaxations of a reference crystal or molecule in each functional, in our DFT code, 8 runs (1 to 2 atoms): 5 to 22 s each on 8 vCPUs (AMD EPYC, Intel Xeon 6975P-C, Intel Xeon Platinum 8488C).", "a search for single sites' forms with the learned potential PET-OMat-S 1.0, which only proposes structures, 2 runs (108 atoms): 32 to 33 s each on 4 vCPUs (AMD EPYC).", "r²SCAN relaxations of one site, in our DFT code, 2 runs (108 atoms): 36 to 44 s each on 8 vCPUs (AMD EPYC 9755)."]}